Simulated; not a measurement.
{"property": "formation energy and charge levels of a defect in a 2D semiconductor or insulator", "host": "monolayer GaTe (GaSe type)", "formula": "GaTe", "defect": "an interstitial of C inside the layer", "symbol": "C_i", "series": ["Interstitials in monolayer GaTe, with what is put in changing", "Monolayers with C as an interstitial, with the host changing"], "method": "Plane-wave PAW DFT in our DFT code, on a free-standing monolayer that repeats only in its plane, with no symmetry and no vibrations. r²SCAN+rVV10 made 104 rough relaxations in a cell of 36 sites at one k-point, from different sites, remade bonds, random moves and net spins, and from the lowest neutral shapes among 120 relaxations in a learned potential. The search had no starts from the learned potential PET-MAD. In 3,051 other cases its starts gave a neutral form over 0.1 eV (4% of a typical gap) below the other first starts' in 1.0%, and such a form of another defect in 2.4%. That test covered only neutral states. r²SCAN+rVV10 relaxed the lowest few at each charge in the main cell of 144 sites at Γ, and HSE06, which has no dispersion here, relaxed the lowest few of those, and each charge's shape at the next. r²SCAN+rVV10 also tried HSE06's lowest. rev-vdW-DF2 relaxed only r²SCAN+rVV10's lowest, or failing that HSE06's. Each of these three functionals has its own lattice, which is held. Forces were brought under 0.025 eV/Å. The charges from −2 to +2 were tried. The screened hybrid is a single point on HSE06's structure. It is r²SCAN with a share of exact exchange that follows the sheet's calculated screening, from 11% at short range to 100% at long range. Spin–orbit coupling is only in the values that name it, which are single points with any moment along the normal. Each listed charge's lowest state in the main cell was tested by our DFT code's search for lower electronic states. A charged cell is corrected to a lone defect by our own form of the dielectric-slab correction (after Komsa and others, Phys. Rev. X 4, 031044), with r²SCAN+rVV10's static polarisabilities and the far atoms' potentials.", "lab_check_and_known_error": "This kind missed its lab check for levels, sites and ionisation energies, and passed it for the type of doping. The levels were measured by tunnelling in Mo and W dichalcogenides on substrates, while these sheets are free, and are themselves uncertain by 0.1 to 0.35 eV. With spin–orbit shifts added, HSE06's one-electron levels missed 21 measured depths by 0.30 eV on average (14% of the gap, against a mark of 10%), mostly by being shallower, and ordered 87% of clearly different pairs rightly. Its charge transition levels missed 12 by 0.29 eV (15%), the screened hybrid's by 0.27 (14%), and both ordered only 55% rightly. HSE06 had the measured type of doping in 24 of 26 cases, and the site, shape or spin in 10 of 14, some of them measured on thicker crystals, and two hosts' ionisation energies missed by 3% on average. Before doubtful measurements were set aside those were 25 of 29, 10 of 15 and, for three hosts, 6%. No formation energy was checked against a measurement. In r²SCAN+rVV10, and mostly in Mo and W dichalcogenides, a cell about twice as large moved formation energies and levels by 0.02 eV on average (under 1% of the mean energy or gap), though a shallow carrier's can move by 0.2. In that functional VASP repeated 49 formation energies to 0.02 eV on average (0.7% of their mean size), and 99 levels to under 0.01 eV (0.3% of the gap). In 59 cases from across this kind, a search with three times the starts found an HSE06 state that was over 0.1 eV lower (4% of a typical gap) at 10 of 195 charges, by up to 0.85 eV, though at none in a Mo or W dichalcogenide.", "definitions": "A defect counts as named while its guests stay near their sites and no other atom leaves its own by most of a bond. Other defects of the same atoms, such as swaps, weren't searched in full. Charge transition levels are thermodynamic, between the lowest shapes and spins found at each charge, and include the weakly screened energy of charging a sheet in vacuum. Of the band gaps, only the screened hybrid's and G₀W₀'s have that energy too, so a level just beyond another method's edge (a negative depth) can be inside a free sheet's gap. The screened hybrid's depths can be a few tenths of an eV too large, as its gap is mostly wider than G₀W₀'s and lacks spin–orbit coupling. A substrate or a dielectric would narrow the gap, and make donors and acceptors shallower. A carrier spreads over the cell if its mean weight on the outer half of the atoms is over 60% of that on all. A charge that is only such a carrier isn't counted, and a method that doesn't hold a charge has no value for its levels. A defect that is positive at mid-gap acts as a donor, and one that is negative as an acceptor, while a neutral one may still be a deep trap. There two charges are given where a level lies within 0.1 eV, and a neutral defect's spread carrier counts as given up. The screening length is 2π times the in-plane polarisability. One-electron levels are Kohn–Sham eigenvalues above that method's valence band, aligned by the far atoms with no charge correction. They're among the ten bands on either side of the last filled one, less those that spread over the cell. Without spin or spin–orbit coupling each holds two electrons. HSE06's solid reservoirs have r²SCAN+rVV10's cells, which are scaled to its own minimum unless they hold layers, chains or molecules. In a limit that is rich in one of the host's elements, the monolayer sets the other's, and no further compound is considered. A method in which the monolayer is unstable against its elements has no such limits. Heights count from the bent sheet, and nearest atoms are in Å from the defect's middle, with z along the normal. Moments are Hirshfeld's. A small v is a vacancy.", "host_values": {"lattice_constants_Å": {"HSE06": [4.091], "r²SCAN+rVV10": [4.064], "rev-vdW-DF2": [4.107]}, "bonds_in_HSE06_Å": {"Ga–Ga": [2.45], "Ga–Te": [2.67]}, "band_gap_eV": {"HSE06": 2.17, "screened hybrid": 2.83, "r²SCAN+rVV10": 1.85, "rev-vdW-DF2": 1.45, "r²SCAN+rVV10 with spin–orbit coupling": 1.71, "G₀W₀ from r²SCAN, on HSE06's structure": 2.87}, "valence_band_from_the_vacuum_eV": {"HSE06": -5.73, "screened hybrid": -6.09, "r²SCAN+rVV10": -5.54, "rev-vdW-DF2": -5.5, "r²SCAN+rVV10 with spin–orbit coupling": -5.41}, "static_screening_length_in_r²SCAN+rVV10_Å": 44.5, "carriers_trapped_by_the_perfect_sheet": {"about": "In the same cells and methods, the sheet with no defect was searched for a pair of holes or of electrons that traps itself, from joined atoms and broken bonds, and in HSE06 for a single carrier, from a few distortions. A positive depth means that they are lower trapped than in the band, and a negative one that the state is metastable. No barrier to trapping was calculated, and none of this was checked against a measurement.", "states": [{"carriers": "a hole", "structure_in_HSE06": "No bond is made or broken. The largest moment is 0.07 μB, on Te.", "transition": "(+1/0)", "above_the_valence_band_eV": {"HSE06": -0.29, "screened hybrid": 0.07}}]}, "formation_energy_eV_per_formula_unit": {"HSE06": -0.93, "r²SCAN+rVV10": -0.72, "rev-vdW-DF2": -0.58}}, "formation_energy_when_neutral_eV": {"from graphite": {"HSE06": 3.81, "r²SCAN+rVV10": 3.76, "rev-vdW-DF2": 3.59}}, "energy_released_as_the_free_neutral_atom_joins_the_sheet_eV": {"HSE06": 3.87, "r²SCAN+rVV10": 3.95, "rev-vdW-DF2": 4.22}, "charge_with_the_Fermi_level_at_mid_gap": {"HSE06": "0", "screened hybrid": "0", "r²SCAN+rVV10": "0", "rev-vdW-DF2": "0"}, "charges_stable_within_the_gap": {"HSE06": [1, 0, -1, -2], "screened hybrid": [1, 0, -1, -2]}, "charge_transition_levels": [{"transition": "(+2/+1)", "from_the_vacuum_eV": {"HSE06": -6.13, "screened hybrid": -6.31, "r²SCAN+rVV10": -6.19, "rev-vdW-DF2": -5.99, "r²SCAN+rVV10 with spin–orbit coupling": -6.17}, "above_the_valence_band_eV": {"HSE06": -0.4, "screened hybrid": -0.22, "r²SCAN+rVV10": -0.65, "rev-vdW-DF2": -0.49, "r²SCAN+rVV10 with spin–orbit coupling": -0.76}, "below_the_conduction_band_eV": {"HSE06": 2.57, "screened hybrid": 3.05, "r²SCAN+rVV10": 2.5, "rev-vdW-DF2": 1.95, "r²SCAN+rVV10 with spin–orbit coupling": 2.47}, "notes_on_the_results": {"caution": ["In HSE06 and the screened hybrid the perfect sheet's own level for trapped holes is deeper than this one or within 0.2 eV of it, so in this step the defect holds them little better, if at all."]}}, {"transition": "(+1/0)", "from_the_vacuum_eV": {"HSE06": -5.51, "screened hybrid": -5.49, "r²SCAN+rVV10": -5.48, "rev-vdW-DF2": -5.64, "r²SCAN+rVV10 with spin–orbit coupling": -5.48}, "above_the_valence_band_eV": {"HSE06": 0.22, "screened hybrid": 0.6, "r²SCAN+rVV10": 0.06, "rev-vdW-DF2": -0.15, "r²SCAN+rVV10 with spin–orbit coupling": -0.08}, "below_the_conduction_band_eV": {"HSE06": 1.96, "screened hybrid": 2.24, "r²SCAN+rVV10": 1.79, "rev-vdW-DF2": 1.6, "r²SCAN+rVV10 with spin–orbit coupling": 1.79}}, {"transition": "(0/-1)", "caution": "Some of these results are doubtful; see the notes after them.", "from_the_vacuum_eV": {"HSE06": -4.14, "screened hybrid": -4.29, "r²SCAN+rVV10": -4.25, "rev-vdW-DF2": -4.14, "r²SCAN+rVV10 with spin–orbit coupling": -4.25}, "above_the_valence_band_eV": {"HSE06": 1.59, "screened hybrid": 1.79, "r²SCAN+rVV10": 1.29, "rev-vdW-DF2": 1.36, "r²SCAN+rVV10 with spin–orbit coupling": 1.16}, "below_the_conduction_band_eV": {"HSE06": 0.59, "screened hybrid": 1.04, "r²SCAN+rVV10": 0.56, "rev-vdW-DF2": 0.09, "r²SCAN+rVV10 with spin–orbit coupling": 0.55}, "notes_on_the_results": {"caution": ["At the charge -1 the same atoms were 0.2 eV lower as another defect, in r²SCAN+rVV10's rough search, which isn't counted."]}}, {"transition": "(-1/-2)", "caution": "Some of these results are doubtful; see the notes after them.", "from_the_vacuum_eV": {"HSE06": -3.87, "screened hybrid": -3.82, "r²SCAN+rVV10": -3.79, "rev-vdW-DF2": -4.02, "r²SCAN+rVV10 with spin–orbit coupling": -3.8}, "above_the_valence_band_eV": {"HSE06": 1.86, "screened hybrid": 2.27, "r²SCAN+rVV10": 1.74, "rev-vdW-DF2": 1.48, "r²SCAN+rVV10 with spin–orbit coupling": 1.6}, "below_the_conduction_band_eV": {"HSE06": 0.31, "screened hybrid": 0.56, "r²SCAN+rVV10": 0.1, "rev-vdW-DF2": -0.02, "r²SCAN+rVV10 with spin–orbit coupling": 0.11}, "notes_on_the_results": {"caution": ["At the charge -1 the same atoms were 0.2 eV lower as another defect, in r²SCAN+rVV10's rough search, which isn't counted."]}}], "agreement_of_the_methods": "HSE06, r²SCAN+rVV10 and rev-vdW-DF2 agree on the sign of the formation energy from the elements, and span 0.22 eV, or 6% of the largest. HSE06, screened hybrid, r²SCAN+rVV10 and rev-vdW-DF2 agree on its charge at mid-gap. From the vacuum, the 4 functionals' (+2/+1) levels span 0.32 eV, or 15% of HSE06's gap. From the vacuum, the 4 functionals' (+1/0) levels span 0.16 eV, or 7% of HSE06's gap. From the vacuum, the 4 functionals' (0/-1) levels span 0.15 eV, or 7% of HSE06's gap. From the vacuum, the 4 functionals' (-1/-2) levels span 0.23 eV, or 11% of HSE06's gap.", "states": [{"charge": 2, "method": "HSE06", "net_spin_μB": 0, "structure": "One Ga lies 0.61 Å inwards and 1.26 Å sideways from a site of Ga, with 1 C at 1.97 Å and 2 Te at 2.50 and 2.59 Å. From it, that site's other neighbours are 1 Ga at 2.93 Å and 2 Te at 3.33 Å. One C lies 0.36 Å inwards and 0.70 Å sideways from a site of Ga, with 2 Ga at 1.97 Å and 2 Te at 2.19 Å. Around a taken site of Ga, Te–Te has closed from 4.09 to 3.47 Å and Ga–Te has closed from 4.39 to 3.63 Å (×2). Of the host's atoms, these have drawn apart: Ga–Te from 2.67 to 3.29 Å. The sheet bends by 0.3 Å across the cell.", "Bader_charges_e": ["Ga +0.91", "C -1.30"], "one_electron_levels_in_the_gap_eV": {"HSE06": ["1.73: empty, 64% on Ga, 34% on Te", "1.83: empty, 57% on Te, 34% on Ga, 9% on C", "1.87: empty, 56% on Ga, 41% on Te", "2.06: empty, 54% on Te, 44% on Ga"], "r²SCAN+rVV10 with spin–orbit coupling": ["1.24 (×2): empty", "1.29 (×2): empty", "1.41 (×2): empty", "1.59 (×2): empty"]}, "charge_correction_eV": 2.64, "nearest_atoms": ["Ga 0.85 -0.49 -0.68", "C -0.85 0.49 -0.81", "Ga -1.14 0.65 1.14", "Te -0.44 2.25 -2.05", "Te -2.18 -0.75 -2.04", "Te 2.11 -1.23 -2.71", "Te 1.66 -0.96 1.74", "Ga 4.14 0.13 -1.45", "Ga 1.96 -3.66 -1.45", "Ga -2.46 3.77 -1.04", "Ga -4.50 0.24 -1.04", "Ga 4.05 0.18 1.01", "Ga 1.86 -3.60 1.01", "Ga -2.20 -3.38 -1.14", "Ga 1.82 3.59 -1.14", "Te -0.33 2.62 2.57", "Te -2.43 -1.04 2.57"], "next_states_found": [{"higher_by_eV": {"HSE06": 0.78}, "net_spin_μB": 0, "structure": "One C lies 0.63 Å from the sheet's middle plane, with 2 Ga at 1.93 and 1.96 Å and 1 Te at 2.04 Å. Of the host's atoms, these have drawn apart: Ga–Ga from 2.45 to 3.47 Å. The sheet bends by 0.3 Å across the cell."}]}, {"charge": 1, "method": "HSE06", "net_spin_μB": 1, "structure": "One C lies 0.61 Å from the sheet's middle plane, with 2 Ga at 1.91 and 1.95 Å and 1 Te at 2.11 Å. Of the host's atoms, these have drawn apart: Ga–Ga from 2.45 to 3.44 Å. The sheet bends by 0.2 Å across the cell.", "largest_moments_μB": ["C 0.62", "Te 0.06"], "Bader_charges_e": ["C -1.15"], "one_electron_levels_in_the_gap_eV": {"HSE06": ["2.03: up, empty, 51% on Te, 48% on Ga", "1.38: down, empty, 49% on C, 28% on Te, 23% on Ga", "2.04: down, empty, 51% on Te, 48% on Ga"], "r²SCAN+rVV10 with spin–orbit coupling": ["0.89: empty", "1.57 (×2): empty"]}, "charge_correction_eV": 0.66, "nearest_atoms": ["C 0.00 0.00 0.56", "Ga 1.15 0.67 1.93", "Ga 0.28 0.16 -1.36", "Te -1.44 -0.83 1.86", "Ga -1.51 -3.39 0.96", "Ga -3.70 0.39 0.96", "Te 2.90 -0.96 2.85", "Te 0.62 2.99 2.85", "Te -1.65 -0.95 -2.75", "Te 2.55 -0.83 -2.35", "Te 0.55 2.62 -2.35"], "next_states_found": [{"higher_by_eV": {"HSE06": 0.25}, "net_spin_μB": 1, "structure": "One Ga lies 0.22 Å inwards and 1.34 Å sideways from a site of Ga, with 1 C at 2.10 Å, 1 Ga at 2.48 Å and 2 Te at 2.69 and 2.75 Å. From it, that site's other neighbours are 1 Te at 3.74 Å. One C lies 0.68 Å from the sheet's middle plane, in a hollow, with 3 Ga at 1.95, 1.98 and 2.10 Å and 1 Te at 2.19 Å. Of the host's atoms, these have drawn apart: Ga–Ga from 2.45 to 3.33 Å. The sheet bends by 0.2 Å across the cell."}, {"higher_by_eV": {"HSE06": 0.62}, "net_spin_μB": 1, "structure": "One Ga lies 0.64 Å from the sheet's middle plane, with 1 C at 2.02 Å, 2 Te at 2.59 and 2.76 Å and 1 Ga at 2.86 Å. One C lies 0.33 Å inwards and 0.68 Å sideways from a site of Ga, with 2 Ga at 1.97 and 2.02 Å and 2 Te at 2.18 Å. From it, that site's other neighbours are 1 Te at 3.87 Å. Around a taken site of Ga, Te–Te has closed from 4.09 to 3.45 Å, Ga–Te has closed from 4.39 to 3.59 Å and Ga–Te has closed from 4.39 to 3.67 Å. The sheet bends by 0.2 Å across the cell."}]}, {"charge": 0, "method": "HSE06", "net_spin_μB": 0, "structure": "One Ga lies 0.27 Å inwards and 1.32 Å sideways from a site of Ga, with 1 C at 2.11 Å, 1 Ga at 2.45 Å and 2 Te at 2.70 and 2.75 Å. From it, that site's other neighbours are 1 Te at 3.94 Å. One C lies 0.68 Å from the sheet's middle plane, in a hollow, with 3 Ga at 1.95, 1.98 and 2.11 Å and 1 Te at 2.19 Å. Of the host's atoms, these have drawn apart: Ga–Ga from 2.45 to 3.33 Å. The sheet bends by 0.2 Å across the cell.", "Bader_charges_e": ["Ga +0.75", "C -1.38"], "one_electron_levels_in_the_gap_eV": {"HSE06": ["0.19: filled, 74% on Te, 25% on Ga"], "r²SCAN+rVV10 with spin–orbit coupling": ["0.21 (×2): filled"]}, "nearest_atoms": ["Ga 0.11 -0.25 -0.97", "C -1.16 1.41 -0.65", "Ga -0.37 2.60 -1.97", "Ga -1.16 2.04 1.22", "Te -2.96 1.15 -1.87", "Ga 1.02 -1.06 1.16", "Te -1.11 -2.20 -2.38", "Te 3.07 -2.32 -2.55", "Te 1.43 1.08 -2.98", "Ga -3.22 -1.38 -1.02", "Te 1.04 1.26 2.53", "Te -3.16 1.11 2.67", "Ga -3.13 -1.27 1.43", "Ga -0.94 -4.61 -1.17", "Ga 3.13 -4.61 -1.35", "Ga 5.11 -1.23 -1.38", "Ga 3.20 2.35 -1.38", "Ga -5.15 2.45 -0.95", "Te -0.97 4.97 -2.73"], "next_states_found": [{"higher_by_eV": {"HSE06": 0.4}, "net_spin_μB": 0, "structure": "One C lies 0.58 Å from the sheet's middle plane, in a hollow, with 2 Ga at 1.89 and 1.91 Å and 1 Te at 2.14 Å. Of the host's atoms, these have drawn apart: Ga–Ga from 2.45 to 3.23 Å. The sheet bends by 0.2 Å across the cell."}, {"higher_by_eV": {"HSE06": 0.89}, "net_spin_μB": 2, "structure": "One Ga lies 0.37 Å inwards and 1.15 Å sideways from a site of Ga, with 1 C at 2.03 Å, 1 Ga at 2.54 Å and 2 Te at 2.71 Å. From it, that site's other neighbours are 1 Te at 3.48 Å. One C lies 0.19 Å from the sheet's middle plane, in a hollow, with 3 Ga at 1.92, 1.94 and 2.03 Å. Of the host's atoms, these have drawn apart: Ga–Ga from 2.45 to 3.48 Å. The sheet bends by 0.1 Å across the cell."}]}, {"charge": -1, "method": "HSE06", "net_spin_μB": 1, "structure": "One Ga lies 0.50 Å inwards and 1.21 Å sideways from a site of Ga, with 1 C at 2.02 Å, 1 Ga at 2.43 Å and 2 Te at 2.72 Å. From it, that site's other neighbours are 1 Te at 3.89 Å. One C lies 0.18 Å from the sheet's middle plane, in a hollow, with 3 Ga at 1.92 (×2) and 2.02 Å. Of the host's atoms, these have drawn apart: Ga–Ga from 2.45 to 3.48 Å.", "largest_moments_μB": ["C 0.62", "Te 0.07", "Te 0.06", "Ga 0.05"], "Bader_charges_e": ["Ga +0.77", "C -1.25"], "one_electron_levels_in_the_gap_eV": {"HSE06": ["0.03: up, filled, 62% on Te, 37% on Ga", "0.07: up, filled, 67% on Te, 23% on Ga, 10% on C", "0.29: up, filled, 71% on Te, 25% on Ga", "0.01: down, filled, 66% on Te, 33% on Ga", "0.04: down, filled, 64% on Te, 35% on Ga", "0.29: down, filled, 73% on Te, 24% on Ga", "2.11: down, empty, 40% on C, 34% on Te, 26% on Ga"], "r²SCAN+rVV10 with spin–orbit coupling": ["0.06: filled", "0.10: filled", "0.29 (×2): filled", "1.58: empty"]}, "charge_correction_eV": 0.66, "nearest_atoms": ["Ga -0.25 0.03 -0.72", "C 1.69 0.15 -0.20", "Ga 2.34 -0.11 1.59", "Ga 2.58 -0.13 -1.88", "Ga -1.42 -0.33 1.38", "Te -1.29 2.04 -2.25", "Te -3.45 -1.33 -2.46", "Te 0.46 -1.48 -2.86", "Ga 0.74 3.38 -1.25", "Te 2.69 2.38 -2.82", "Ga 0.71 3.35 1.23", "Te 0.51 -1.50 2.92", "Te 2.68 2.30 2.71", "Ga 0.59 -3.60 -1.25", "Ga -3.40 3.27 -1.15", "Te -1.37 2.17 2.49", "Ga -3.52 -3.62 -1.27", "Ga -5.47 -0.26 -1.27"], "next_states_found": [{"higher_by_eV": {"HSE06": 0.3}, "net_spin_μB": 1, "structure": "One Ga lies 0.14 Å outwards and 1.12 Å sideways from a site of Ga, with 1 C at 2.01 Å and 2 Te at 2.67 Å. From it, that site's other neighbours are 1 Ga at 3.11 Å and 1 Te at 3.31 Å. One Ga lies 0.27 Å inwards and 1.34 Å sideways from a site of Ga, with 1 C at 2.09 Å, 1 Ga at 2.46 Å and 2 Te at 2.71 Å. From it, that site's other neighbours are 1 Te at 3.95 Å. One C lies 0.62 Å inwards and 0.96 Å sideways from a site of Ga, with 3 Ga at 1.97, 2.01 and 2.09 Å and 1 Te at 2.15 Å. Around a taken site of Ga, Ga–Te has closed from 4.39 to 3.67 Å. Those two sites are 4.09 Å apart, in one plane of atoms. The sheet bends by 0.3 Å across the cell."}, {"higher_by_eV": {"HSE06": 0.31}, "net_spin_μB": 1, "structure": "One C lies 0.30 Å from the sheet's middle plane, in a hollow, with 4 Ga at 1.96 (×2) and 2.18 (×2) Å. Of the host's atoms, these have drawn apart: Ga–Ga from 2.45 to 3.36 Å, Ga–Te from 2.67 to 3.44 Å and Ga–Te from 2.67 to 3.45 Å."}]}, {"charge": -2, "method": "HSE06", "net_spin_μB": 0, "structure": "One Ga lies 0.44 Å inwards and 1.10 Å sideways from a site of Ga, with 1 C at 2.04 Å, 2 Ga at 2.45 and 2.91 Å and 2 Te at 2.71 and 2.74 Å. From it, that site's other neighbours are 1 Te at 3.75 Å. One Ga lies 0.44 Å inwards and 1.10 Å sideways from a site of Ga, with 1 C at 2.04 Å, 2 Ga at 2.45 and 2.91 Å and 2 Te at 2.71 and 2.74 Å. From it, that site's other neighbours are 1 Te at 3.75 Å. One C lies 0.28 Å from the sheet's middle plane, in a hollow, with 4 Ga at 1.92, 1.95 and 2.04 (×2) Å. Those two sites are 4.09 Å apart, in one plane of atoms. Of the host's atoms, these have drawn apart: Ga–Ga from 2.45 to 3.37 Å.", "Bader_charges_e": ["Ga +0.76", "Ga +0.76", "C -1.56"], "one_electron_levels_in_the_gap_eV": {"HSE06": ["0.08: filled, 70% on Te, 30% on Ga", "0.30 (×2): filled, 72% on Te, 26% on Ga", "0.40: filled, 61% on Te, 26% on Ga, 14% on C"], "r²SCAN+rVV10 with spin–orbit coupling": ["0.03 (×2): filled", "0.25 (×2): filled", "0.35 (×2): filled", "0.40 (×2): filled"]}, "charge_correction_eV": 2.64, "nearest_atoms": ["Ga 0.34 1.49 -0.80", "Ga -1.12 -1.04 -0.80", "C 0.78 -0.45 -0.32", "Ga 1.46 -0.84 1.43", "Ga 1.74 -1.00 -1.92", "Te -1.98 1.14 -2.20", "Ga -0.03 2.52 1.39", "Ga -2.20 -1.24 1.39", "Te -0.16 4.80 -2.49", "Te -4.23 -2.26 -2.49", "Te 1.97 1.49 -2.96", "Te -0.30 -2.46 -2.96", "Ga 3.83 2.40 -1.30", "Ga -0.17 -4.52 -1.30", "Te 1.95 1.38 2.85", "Te -0.22 -2.38 2.85", "Ga -4.07 2.35 -1.13", "Ga -2.10 5.96 -1.26", "Ga -6.21 -1.16 -1.26", "Ga -4.29 -4.53 -1.28", "Ga 1.78 5.98 -1.28", "Ga -0.17 -4.49 1.20", "Ga 3.80 2.39 1.20"]}], "lowest_neutral_shapes_of_the_search": [{"method": "r²SCAN+rVV10, roughly, in the small cell", "above_the_lowest_eV": 0.0, "net_spin_μB": 0, "structure": "One Ga lies 0.72 Å outwards and 0.80 Å sideways from a site of Ga, with 1 C at 1.96 Å and 3 Te at 2.56, 2.63 and 2.98 Å. From it, that site's other neighbours are 1 Ga at 3.32 Å. One Ga lies 0.28 Å inwards and 1.23 Å sideways from a site of Ga, with 1 C at 2.07 Å, 1 Ga at 2.42 Å and 2 Te at 2.69 Å. From it, that site's other neighbours are 1 Te at 4.02 Å. One C lies 0.51 Å inwards and 1.03 Å sideways from a site of Ga, with 3 Ga at 1.96 (×2) and 2.07 Å and 1 Te at 2.19 Å. Around a taken site of Ga, Ga–Te has closed from 4.37 to 3.65 Å. Around a taken site of Ga, Te–Te has closed from 4.06 to 3.53 Å. Those two sites are 4.06 Å apart, in one plane of atoms."}, {"method": "r²SCAN+rVV10, roughly, in the small cell", "above_the_lowest_eV": 0.42, "net_spin_μB": 0, "structure": "One Ga lies 0.24 Å inwards and 1.21 Å sideways from a site of Ga, with 1 C at 2.10 Å, 1 Ga at 2.43 Å and 2 Te at 2.70 and 2.78 Å. From it, that site's other neighbours are 1 Te at 3.69 Å. One C lies 0.58 Å from the sheet's middle plane, in a hollow, with 3 Ga at 1.96 (×2) and 2.10 Å and 1 Te at 2.24 Å. Of the host's atoms, these have drawn apart: Ga–Ga from 2.43 to 3.33 Å."}, {"method": "r²SCAN+rVV10, roughly, in the small cell", "above_the_lowest_eV": 0.57, "net_spin_μB": 0, "structure": "One C lies 0.57 Å from the sheet's middle plane, in a hollow, with 2 Ga at 1.90 Å and 1 Te at 2.16 Å. Of the host's atoms, these have drawn apart: Ga–Ga from 2.43 to 3.18 Å."}, {"method": "r²SCAN+rVV10, roughly, in the small cell", "above_the_lowest_eV": 0.59, "net_spin_μB": 0, "structure": "One Ga lies 0.54 Å inwards and 1.03 Å sideways from a site of Ga, with 1 C at 2.03 Å, 1 Ga at 2.39 Å and 2 Te at 2.65 Å. From it, that site's other neighbours are 1 Te at 3.69 Å. One C lies 0.55 Å from the sheet's middle plane, in a hollow, with 3 Ga at 1.92, 1.96 and 2.03 Å and 1 Te at 2.31 Å. Of the host's atoms, these have drawn apart: Ga–Ga from 2.43 to 3.23 Å. The sheet bends by 0.1 Å across the cell."}], "run_times": ["r²SCAN+rVV10 single point in our DFT code (36 atoms): 15 s on 4 vCPUs (AMD EPYC).", "r²SCAN+rVV10 rough relaxations of the search, up to eight in turn, in our DFT code, 20 runs (37 atoms): 63 to 1,156 s each on 4 vCPUs (AMD EPYC 9755).", "relaxations with a learned potential, and not DFT (37 atoms): 3 s on one shared H100.", "r²SCAN+rVV10 single point in our DFT code, 7 runs (144 to 145 atoms): 76 to 514 s each on 16 vCPUs (AMD EPYC, AMD EPYC 9755, Intel Xeon 6975P-C, Intel Xeon Platinum 8488C).", "r²SCAN+rVV10 relaxation in our DFT code, 6 runs (145 atoms): 220 to 800 s each on 16 vCPUs (AMD EPYC 9755, Intel Xeon 6975P-C).", "HSE06 single point in our DFT code (144 atoms): 19 s on one H200.", "HSE06 relaxation in our DFT code, 17 runs (145 atoms): 16 to 60 s each on one H100.", "r²SCAN+rVV10 relaxation in our DFT code, in which at least one calculation stopped for want of memory (145 atoms): 588 s on 16 vCPUs (AMD EPYC 9755).", "r²SCAN+rVV10 relaxation in our DFT code (145 atoms): 30 s on one H100.", "HSE06 search for a lower electronic state in our DFT code, 5 runs (145 atoms): 48 to 66 s each on one H100.", "r²SCAN+rVV10 search for a lower electronic state in our DFT code, in which at least one calculation stopped for want of memory, 3 runs (145 atoms): 329 to 429 s each on 16 vCPUs (AMD EPYC 9755, Intel Xeon 6975P-C).", "r²SCAN+rVV10 search for a lower electronic state in our DFT code, 3 runs (145 atoms): 18 to 22 s each on one H100.", "screened hybrid single point in our DFT code (144 atoms): 62 s on one H200.", "screened hybrid single point with a search for a lower electronic state in our DFT code, 5 runs (145 atoms): 71 to 192 s each on one H100.", "rev-vdW-DF2 single point in our DFT code (144 atoms): 58 s on 16 vCPUs (AMD EPYC).", "rev-vdW-DF2 relaxation with a search for a lower electronic state in our DFT code, 5 runs (145 atoms): 251 to 698 s each on 16 vCPUs (AMD EPYC 9755).", "r²SCAN+rVV10 spin–orbit single point in our DFT code (144 atoms): 23 s on one H200.", "r²SCAN+rVV10 spin–orbit single point with a search for a lower electronic state in our DFT code, 5 runs (145 atoms): 17 to 68 s each on one H100.", "r²SCAN+rVV10 search for a lower electronic state in our DFT code, 2 runs (145 atoms): 983 to 1,045 s each on 16 vCPUs (AMD EPYC 9755)."]}